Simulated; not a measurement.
{"formula": "Mg2TiO4", "space_group": "Pbam", "property": "elastic stiffness", "method": {"name": "r²SCAN, from the stresses under strains of about 1% with the atoms relaxed, at 0 K", "program": "dft", "known_error": "In our tests of r²SCAN on semiconductors and insulators without moments, the bulk modulus was typically 6% from the measured one (167 crystals), and the shear modulus 4%, mostly too high (57)."}, "notes": ["The constants are the independent ones, in Voigt's notation, with x along a and y in the plane of a and b.", "The first three moduli are a polycrystal's, as Hill's means of Reuss's and Voigt's bounds, and they give the sound speeds and the Debye temperature. The hydrostatic bulk modulus is a single crystal's, in the limit of zero pressure. The minimum conductivity is Cahill's estimate of what vibrations alone would carry in the same solid fully disordered, at high temperature, and isn't the crystal's.", "An elastically stable crystal can still have unstable vibrations.", "The remaining notes are on the crystal's structure and ground state.", "In a wide-gap oxide of Ti, V, Nb, Ta, Mo or W, the gap in r²SCAN is typically 0 to 15% below the measured edge of absorption, by our tests."], "caution": "The crystal's structure or ground state is in some doubt; see the notes after the results.", "values": {"bulk_modulus_GPa": 160, "shear_modulus_GPa": 104, "young_modulus_GPa": 257, "poisson_ratio": 0.23, "elastically_stable": true, "elastic_constants_GPa": {"C11": 333, "C12": 76.4, "C13": 43.3, "C22": 281, "C23": 102, "C33": 388, "C44": 121, "C55": 60.7, "C66": 105}, "density_g_per_cm3": 3.74, "hydrostatic_bulk_modulus_GPa": 159, "bulk_modulus_bounds_GPa": [159, 161], "shear_modulus_bounds_GPa": [99.0, 109], "universal_anisotropy_index": 0.53, "bulk_over_shear_modulus": 1.53, "young_moduli_along_x_y_z_GPa": [311, 241, 350], "linear_compressibilities_along_x_y_z_per_TPa": [2.25, 2.33, 1.71], "longitudinal_sound_speed_km_per_s": 8.94, "transverse_sound_speed_km_per_s": 5.28, "mean_sound_speed_km_per_s": 5.85, "debye_temperature_K": 803, "minimum_lattice_thermal_conductivity_W_per_m_K": 2.3}, "measured": ["Measured on Mg2TiO4 (cubic inverse spinel, Fd-3m): bulk modulus 152 GPa (ultrasonic measurements).", "Measured on Mg2TiO4 (cubic inverse spinel, Fd-3m): bulk modulus 166 GPa (powder, 300 K, high-pressure XRD).", "Measured on Mg2TiO4 (Fd-3m): density 3.52 g/cm³ (single crystal, synthetic octahedral crystals, specific gravity).", "Measured on Mg2TiO4 (cubic, Fd-3m): density 3.52 g/cm³.", "Measured on Mg2TiO4 (cubic, Fd-3m): density 3520 kg/m³, or 3.52 g/cm³.", "Measured on Mg2TiO4 (spinel, Fd-3m): longitudinal speed of sound 8.48 km/s (polycrystal).", "Measured on Mg2TiO4 (spinel, Fd-3m): transverse speed of sound 4.67 km/s (polycrystal)."], "structure": {"cell": {"a": 5.089, "b": 9.532, "c": 2.941}, "sites": [["Mg", "4g", 0.0209, 0.2903, 0], ["Ti", "2b", 0, 0, 0.5], ["O", "4g", 0.2095, 0.0786, 0], ["O", "4h", 0.206, 0.8245, 0.5]], "relaxed_in": "r²SCAN", "starting_structure": "a calculated one from the Alexandria database"}, "ground_state": {"method": "r²SCAN", "program": "dft", "energy_above_hull_meV_per_atom": 67, "magnetic_order": "none"}, "notes_on_the_results": {"notes": ["The remaining notes are on the crystal's structure and ground state.", "Another structure of this formula, one from the Materials Project in space group P4_122, lies 62 meV per atom below the crystal."]}, "run_times": {"this_property": ["r²SCAN relaxation in a fixed cell for the elastic constants, 7 runs (14 atoms, 150 k-points): from 6 s (1 step) to 9 s (4 steps) on 16 vCPUs (AMD EPYC), summing to 56 s."]}}